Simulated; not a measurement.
{"formula": "Sr2Au3Zn4Al", "space_group": "P-4m2", "property": "relaxed structure and formation energy", "method": {"name": "r²SCAN", "program": "our DFT code", "known_error": "On alloys and other crystals with few anions or none in our tests, it missed measured formation enthalpies by 0.05 eV per atom and volumes by 1.5% on average. Its competing phases and elements may have used any of our builds. Put on one zero, their energies agreed within 0.13 meV per atom in nine of ten, but about one magnetic run in fifty ended in another state."}, "notes": ["A learned potential took the relaxation's first steps, and DFT finished it. No distortion of lower symmetry was looked for, except any that an order of spins or orbitals brings, so the crystal may be unstable against one.", "The values with spin–orbit coupling rest on a further run, with no atom moved. All the others leave it out. In our tests on six compounds, our DFT code and VASP differed by 0.01 eV per atom on average in the coupling's effect on the formation energy.", "The hull is built from a list of measured and predicted phases of these elements, in the same method. Most of those were relaxed by a learned potential and then loosely by DFT, which in a few left the potential's cell as it was.", "In our tests the cohesive energies of 22 transition metals missed by 0.4 eV per atom on average, and a compound carries its elements' errors in proportion.", "The states at the Fermi level are averaged over about 0.1 eV.", "A label such as Au1 counts that element's sites, in the structure's order.", "The formation energy is relative to fcc Sr (ferromagnetic in r²SCAN, unlike the real metal; the moments lower that metal by about 8 meV per Sr atom), fcc Au, hcp Zn and fcc Al.", "Our list of phases has no other structure of this formula, so none was compared."], "structure": {"cell": {"a": 4.311, "c": 11.244}, "sites": [["Sr", "2g", 0, 0.5, 0.2503], ["Au", "1a", 0, 0, 0], ["Au", "2g", 0, 0.5, 0.6343], ["Zn", "1c", 0.5, 0.5, 0.5], ["Zn", "1d", 0, 0, 0.5], ["Zn", "2g", 0, 0.5, 0.8668], ["Al", "1b", 0.5, 0.5, 0]], "relaxed_in": "r²SCAN", "before_relaxation": {"source": "a calculated one from the Alexandria database", "space_group": "P-4m2", "cell": {"a": 4.283, "c": 11.73}, "sites": [["Sr", "2g", 0, 0.5, 0.2501], ["Au", "1a", 0, 0, 0], ["Au", "2g", 0, 0.5, 0.6379], ["Zn", "1c", 0.5, 0.5, 0.5], ["Zn", "1d", 0, 0, 0.5], ["Zn", "2g", 0, 0.5, 0.8632], ["Al", "1b", 0.5, 0.5, 0]]}}, "values": {"formation_energy_eV_per_atom": -0.499, "energy_above_hull_meV_per_atom": 39, "cohesive_energy_eV_per_atom": 2.83, "band_gap_eV": 0.0, "states_at_fermi_level_per_eV_per_atom": 0.48, "unenhanced_sommerfeld_coefficient_mJ_per_K2_per_mol_of_atoms": 1.13, "density_g_per_cm3": 8.38, "volume_Å3_per_atom": 20.9, "magnetic_order": "none", "formation_energy_with_spin_orbit_eV_per_atom": -0.512, "band_gap_with_spin_orbit_eV": 0.0, "states_at_fermi_level_with_spin_orbit_per_eV_per_atom": 0.47, "dimensions_of_bonding": 3, "is_polar": false, "nearest_neighbours_Å": {"Au–Zn": 2.61, "Zn–Al": 2.62, "Sr–Au": 3.31}, "neighbours": {"Sr": "6 Au (4 at 3.31 and 2 at 3.55 Å), 8 Zn (4 at 3.32 and 4 at 3.54 Å) and 2 Al at 3.55 Å", "Au1": "4 Zn at 2.62 Å, 4 Al at 3.05 Å and 4 Sr at 3.55 Å [distorted cuboctahedron]", "Au2": "5 Zn (1 at 2.61 and 4 at 2.63 Å) and 4 Sr at 3.31 Å", "Zn1 and Zn2": "4 Au at 2.63 Å, 4 Zn at 3.05 Å and 4 Sr at 3.54 Å [distorted cuboctahedron]", "Zn3": "3 Au (1 at 2.61 and 2 at 2.62 Å), 2 Al at 2.62 Å and 4 Sr at 3.32 Å", "Al": "4 Zn at 2.62 Å, 4 Au at 3.05 Å and 4 Sr at 3.55 Å [distorted cuboctahedron]"}, "lowest_mixture_of_other_formulas": [{"formula": "SrAu2Al", "space_group": "Pnma", "share_of_atoms": 0.4, "formation_energy_eV_per_atom": -0.754, "structure_is_by_analogy": true}, {"formula": "Sr4Zn51", "space_group": "R-3", "share_of_atoms": 0.324, "formation_energy_eV_per_atom": -0.219, "structure_is_from": "the Materials Project"}, {"formula": "Sr3Au4Zn4", "space_group": "Immm", "share_of_atoms": 0.259, "formation_energy_eV_per_atom": -0.598, "structure_is_from": "OQMD"}, {"formula": "SrAuZn", "space_group": "P-6m2", "share_of_atoms": 0.018, "formation_energy_eV_per_atom": -0.617, "structure_is_from": "Alexandria"}], "energy_above_that_mixture_meV_per_atom": 39}, "notes_on_the_results": {"notes": ["No lower state came from starting with parallel spins."]}, "run_times": {"relaxation_and_ground_state": ["The learned potential PET-MAD, first guess at the structure, which DFT may not use (10 atoms): 12 s on 4 vCPUs (AMD EPYC).", "Our DFT code, r²SCAN single point, 5 runs (10 atoms): from 13 s (144 k-points, light settings) to 26 s (384 k-points) on 4 vCPUs (AMD EPYC), summing to 1.7 min.", "Our DFT code, r²SCAN relaxation, 2 runs (10 atoms, 4 steps): 9 s (196 k-points) and 13 s (384 k-points) on 16 vCPUs (AMD EPYC).", "Our DFT code, r²SCAN single point with band energies (10 atoms, 256 k-points, bands at 121 k-points): 22 s on 16 vCPUs (AMD EPYC).", "Our DFT code, r²SCAN single point with density of states (10 atoms, 147 k-points, 1,176-point k-mesh for the density of states): 12 s on 16 vCPUs (AMD EPYC).", "Our DFT code, r²SCAN+SOC single point with density of states (10 atoms, 147 k-points, 1,176-point k-mesh for the density of states): 48 s on 16 vCPUs (AMD EPYC).", "Together these used 35 vCPU-minutes."]}}